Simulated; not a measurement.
{"formula": "Tl2BiP2S7", "space_group": "C2/c", "property": "relaxed structure and ground state", "method": {"name": "vdW-DF-cx", "program": "VASP 6.6.1", "in_general": "The crystal is relaxed with density functional theory in VASP, a plane-wave PAW code, using vdW-DF-cx, a nonlocal van der Waals functional, with spin. DFT starts from a learned potential's guess (PET-MAD or PET-OMat) where that lies near the starting structure, and from the starting structure too where the guess goes far. A few collinear magnetic orders are tried wherever a moment survives, and the relaxation keeps the starting symmetry unless such an order lowers it. All this is at 0 K, for perfectly ordered crystals, without zero-point energy, spin–orbit coupling or a Hubbard U. VASP gives the energies, forces and stresses, and our own optimiser moves the atoms and the cell, with the stress corrected for the finite cutoff.", "caveats": ["Spin–orbit coupling, which is left out, may narrow this gap. In our tests on 266 insulators with bismuth, pooled over methods from PBE and r²SCAN to hybrids and G₀W₀, it took 0.45 eV off the gap in the median, and up to 1.7."]}, "values": {"volume_Å3_per_atom": 24.93, "density_g_per_cm3": 5.02, "formation_energy_eV_per_atom": -0.402, "band_gap_eV": 1.93, "least_direct_gap_eV": 1.99, "magnetic_order": "none"}, "structure": {"cell": {"a": 22.937, "b": 6.659, "c": 18.333, "beta": 121.26}, "sites": [["Tl", "8f", 0.0078, 0.0288, 0.3795], ["Tl", "8f", 0.1793, 0.4933, 0.5254], ["Bi", "8f", 0.1603, 0.4519, 0.7432], ["P", "8f", 0.049, 0.4757, 0.8119], ["P", "8f", 0.1632, 0.0093, 0.1347], ["S", "8f", 0.0229, 0.4784, 0.9004], ["S", "8f", 0.0988, 0.2192, 0.8116], ["S", "8f", 0.0973, 0.2287, 0.5828], ["S", "8f", 0.1021, 0.2788, 0.3102], ["S", "8f", 0.1038, 0.2612, 0.0995], ["S", "8f", 0.2191, 0.0307, 0.7664], ["S", "8f", 0.229, 0.0153, 0.0897]], "relaxed_in": "vdW-DF-cx", "starting_structure": "a measured one from the Crystallography Open Database", "before_relaxation": {"space_group": "C2/c", "cell": {"a": 22.964, "b": 6.694, "c": 18.472, "beta": 121.2}, "sites": [["Tl", "8f", 0.011, 0.0234, 0.3864], ["Tl", "8f", 0.1819, 0.4988, 0.5269], ["Bi", "8f", 0.1605, 0.4558, 0.7454], ["P", "8f", 0.0488, 0.4824, 0.8112], ["P", "8f", 0.1624, 0.0021, 0.1348], ["S", "8f", 0.0242, 0.4837, 0.8996], ["S", "8f", 0.0985, 0.2295, 0.8104], ["S", "8f", 0.0986, 0.2356, 0.5827], ["S", "8f", 0.1015, 0.2754, 0.3088], ["S", "8f", 0.1048, 0.252, 0.0982], ["S", "8f", 0.2168, 0.0349, 0.7642], ["S", "8f", 0.2305, 0.0085, 0.0931]]}}, "measured": ["Measured at 175 K: a = 22.964 Å, b = 6.694 Å, c = 18.472 Å and β = 121.20° (McGuire et al., Chemistry of Materials, 2005; COD 4000519). The relaxed volume is 1.4% smaller. In the measured cell, the relaxed fractional coordinates put every atom within 0.12 Å of its measured place."], "notes_on_the_results": {"notes": ["Relaxed Tl₂BiP₂S₇: space group C2/c, 48 atoms in the primitive cell, 24.93 Å³ per atom, 5.02 g/cm³", "Neighbours: Tl1 has 9 S at 3.18 to 3.48 Å [1 more S at 3.95 Å]. Tl2 has 8 S at 3.10 to 3.68 Å [1 more S at 3.86 Å]. Bi has 7 S at 2.79 to 3.04 Å [1 more S at 3.62 Å]. P1 has 3 S (1 at 2.00, 1 at 2.05 and 1 at 2.06 Å) and 1 P at 2.22 Å. P2 has 4 S at 2.04 to 2.08 Å. S1 has 1 P at 2.00 Å and 3 Tl (1 at 3.10, 1 at 3.30 and 1 at 3.40 Å). S2 and S5 have 1 P at 2.04 to 2.06 Å, 1 Bi at 2.79 to 2.95 Å and 2 Tl at 3.16 to 3.48 Å. S3, S4 and S7 have 1 P at 2.05 to 2.06 Å, 1 Bi at 2.79 to 2.92 Å and 3 Tl at 3.13 to 3.68 Å. S6 has 1 P at 2.08 Å, 2 Bi at 2.91 and 3.04 Å and 1 Tl at 3.29 Å. The shortest Bi–P distance is 3.39 Å and Tl–P 3.49 Å.", "DFT ends in this structure both from the starting structure and from a learned potential's guess.", "Formation energy: −0.402 eV per atom, from hcp Tl (space group P6_3/mmc), rhombohedral Bi (space group R-3m), black P (space group Cmce; measured enthalpies usually start from red P or else from white P, which lies higher) and orthorhombic S₈ (space group Fddd).", "Magnetism: no moments survive from a start with parallel spins.", "Band gap (vdW-DF-cx): 1.93 eV, indirect, from the zone-boundary point k = (0.5, 0.5, 0) to a point near k = (0.41, 0, −0.56). The least direct gap is 1.99 eV, at the zone-boundary point k = (1, 0, 0). Spin–orbit coupling, which is left out, may narrow this gap. In our tests on 266 insulators with bismuth, pooled over methods from PBE and r²SCAN to hybrids and G₀W₀, it took 0.45 eV off the gap in the median, and up to 1.7. Here k is in the reciprocal axes of the conventional cell."]}, "run_times": {"this_calculation": ["The learned potential PET-MAD, first guess at the structure, which DFT may not use (48 atoms): 35 s on 4 vCPUs (AMD EPYC).", "VASP, vdW-DF-cx single point, 2 runs (48 atoms, 5 k-points, spin-polarised, light settings): 4.1 to 4.8 min each on 32 vCPUs.", "The learned potential PET-OMat, finite-difference Hessian to precondition DFT's relaxation, 3 runs (48 atoms): 15 to 18 s each on 4 vCPUs (Intel Xeon), summing to 50 s.", "VASP, vdW-DF-cx relaxation, 3 runs (48 atoms): from 9.0 min (3 k-points, 4 steps) to 34 min (5 k-points, 6 steps) on 32 vCPUs, summing to 76 min.", "VASP, vdW-DF-cx single point with band energies (48 atoms, 10 k-points, bands at 102 k-points): 55 min on 32 vCPUs (AMD EPYC).", "Together these used 74 vCPU-hours."]}}